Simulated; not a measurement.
{"formula": "(NH4)2S", "space_group": "Fm-3m", "property": "relaxed structure and formation energy", "method": {"name": "r²SCAN+rVV10", "program": "dft", "known_error": "On molecular and organic crystals with hydrogen in our tests, none with a Hubbard U, it put 14 formation energies 0.1 eV per atom below their measured enthalpies, and made volumes 5% too small, on average. Its competing phases and elements may have used any of our builds. Put on one zero, their energies agreed within 0.13 meV per atom in nine of ten, but about one magnetic run in fifty ended in another state."}, "notes": ["A learned potential took the relaxation's first steps, and DFT finished it. No distortion of lower symmetry was looked for, except any that an order of spins or orbitals brings, so the crystal may be unstable against one.", "The hull is built from a list of measured and predicted phases of these elements, in the same method. Most of those were relaxed by a learned potential and then loosely by DFT, which in a few left the potential's cell as it was.", "The formation energy leaves out zero-point energy, which matters with so much hydrogen, and in our tests those of compounds rich in N–H bonds lay 0.06 to 0.19 eV per atom below their measured enthalpies.", "The cohesive energy is relative to free atoms, and not to free molecules.", "In a crystal of molecules, the gap in r²SCAN+rVV10 was typically 35 to 45% narrower than by G₀W₀ in our tests."], "values": {"formation_energy_eV_per_atom": -0.377, "energy_above_hull_meV_per_atom": 0, "cohesive_energy_eV_per_atom": 3.23, "band_gap_eV": 3.65, "gap_is_direct": false, "least_direct_gap_eV": 4.13, "density_g_per_cm3": 1.07, "volume_Å3_per_atom": 9.63, "magnetic_order": "none", "dimensions_of_bonding": 0, "is_polar": false, "nearest_neighbours_Å": {"N–H": 1.05, "H–S": 2.2}, "neighbours": {"N": "4 H at 1.05 Å", "H": "1 N at 1.05 Å, facing 1 S at 2.20 Å (N–H···S 180°)", "S": "8 H at 2.20 Å"}, "lowest_mixture_of_other_formulas": [{"formula": "NH3", "space_group": "P2_13", "share_of_atoms": 0.727, "formation_energy_eV_per_atom": -0.365, "structure_is_from": "the Materials Project"}, {"formula": "H2S", "space_group": "Pbcm", "share_of_atoms": 0.273, "formation_energy_eV_per_atom": -0.175, "structure_is_from": "the Materials Project"}], "energy_above_that_mixture_meV_per_atom": -64}, "structure": {"cell": {"a": 7.512}, "sites": [["N", "8c", 0.25, 0.25, 0.25], ["H", "32f", 0.1694, 0.1694, 0.1694], ["S", "4a", 0, 0, 0]], "relaxed_in": "r²SCAN+rVV10", "before_relaxation": {"source": "a calculated one from the Open Quantum Materials Database", "space_group": "I4/mmm", "cell": {"a": 5.283, "c": 7.371}, "sites": [["N", "4d", 0, 0.5, 0.25], ["H", "16n", 0, 0.3358, 0.1671], ["S", "2a", 0, 0, 0]]}}, "notes_on_the_results": {"notes": ["The crystal's relaxation began in space group I4/mmm with 11 atoms in the primitive cell, and ended within 0.03 Å of the higher symmetry of space group Fm-3m.", "The strongest bonds, judged by their lengths, form separate NH₄ groups and single S atoms, and the shortest contact between those is H–S at 2.20 Å. Between atoms other than H it is N–S at 3.25 Å.", "The formation energy is relative to N₂ molecules, H₂ molecules and orthorhombic S₈.", "No other structure of this formula was found to lie lower.", "No moments survive from a start with parallel spins.", "The band gap is indirect, from X to Γ. The least direct gap lies at Γ."]}, "run_times": {"relaxation_and_ground_state": ["The learned potential PET-MAD, first guess at the structure, which DFT may not use (11 atoms): 11 s on 4 vCPUs (AMD EPYC).", "r²SCAN+rVV10 single point (11 atoms, 5×5×5 k-mesh, spin-polarised): 6 s on 4 vCPUs (Intel Xeon).", "r²SCAN+rVV10 relaxation, 2 runs (11 atoms): 6 s (7×7×7 k-mesh, 2 steps) and 7 s (5×5×5 k-mesh, 6 steps) on 4 vCPUs (Intel Xeon).", "r²SCAN+rVV10 single point with band energies, 2 runs (11 atoms, 5×5×5 k-mesh): 4 s (bands at 30 k-points) and 4 s (bands at 5 k-points) on 4 vCPUs (Intel Xeon).", "Together these used 2.5 vCPU-minutes."]}}